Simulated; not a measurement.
{"formula": "Sc3CuZn", "space_group": "Cmcm", "property": "Bader charges", "method": {"name": "r²SCAN, with Bader's analysis of the density", "program": "our DFT code", "known_error": "In our tests on over 100 crystals, our DFT code's and VASP's mean charges of an element differed by 0.01 e in the median, and by about 0.3 e at most, in perchlorates, where our DFT code's match a calculation with all the electrons."}, "notes": ["Sites are numbered by element in the order of the structure's list, and are given only where an element's atoms differ by 0.05 e or more.", "A Bader charge is not an oxidation state: in a salt it's usually smaller, and in an alloy it also counts how the atoms share the space.", "Our own script averages the atoms' charges, and gives any maximum of the density on a bond between two like atoms of a non-metal or metalloid to those atoms.", "Electrons between the atoms, as in an electride, count as an atom's unless the density has a maximum there.", "The remaining notes are on the crystal's structure and ground state.", "r²SCAN can give a metal moments that are too large, or that the real one lacks, and can choose the wrong order."], "values": {"mean_charges_e": {"Sc": 1.19, "Cu": -1.72, "Zn": -1.65}, "charges_of_unlike_sites_e": {"Sc1": 1.05, "Sc2": 1.48, "Sc3": 1.05}, "mean_basin_volumes_Å3": {"Sc": 14.4, "Cu": 25.3, "Zn": 25.8}, "electrons_outside_the_atoms_per_formula_unit": 0.21}, "structure": {"cell": {"a": 4.683, "b": 17.528, "c": 4.68}, "sites": [["Sc", "4c", 0, 0.0639, 0.25], ["Sc", "4c", 0, 0.2497, 0.25], ["Sc", "4c", 0, 0.4351, 0.25], ["Cu", "4c", 0, 0.6561, 0.25], ["Zn", "4c", 0, 0.845, 0.25]], "relaxed_in": "r²SCAN", "starting_structure": "a calculated one from the Alexandria database"}, "ground_state": {"method": "r²SCAN", "program": "our DFT code", "energy_above_hull_meV_per_atom": 43, "magnetic_order": "antiferromagnetic"}, "notes_on_the_results": {"notes": ["The density has maxima away from the nuclei, whose 0.21 electrons per formula unit belong to no atom."]}, "run_times": {"this_property": ["Our DFT code, r²SCAN single point with Bader charges (20 atoms, 280 k-points, spin-polarised): 92 s on 16 vCPUs (AMD EPYC)."]}}